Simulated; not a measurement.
{"formula": "LiPaAsO", "space_group": "P4/nmm", "property": "Bader charges", "method": {"name": "r²SCAN, with Bader's analysis of the density", "program": "our DFT code", "known_error": "In our tests on over 100 crystals, our DFT code's and VASP's mean charges of an element differed by 0.01 e in the median, and by about 0.3 e at most, in perchlorates, where our DFT code's match a calculation with all the electrons."}, "notes": ["A Bader charge is not an oxidation state: in a salt it's usually smaller, and in an alloy it also counts how the atoms share the space.", "Our own script averages the atoms' charges, and gives any maximum of the density on a bond between two like atoms of a non-metal or metalloid to those atoms.", "Electrons between the atoms, as in an electride, count as an atom's unless the density has a maximum there.", "The values leave out spin–orbit coupling.", "The remaining notes are on the crystal's structure and ground state.", "Few compounds of Pa have been made, so a missing competing phase is likelier than usual.", "A partly filled 5f shell has several states in r²SCAN, and a calculation can end in one that is up to 0.1 eV per atom above the lowest, with another gap and another ranking of the magnetic orders. In our tests, r²SCAN's volumes for metals with moments on uranium, plutonium or americium ran from 6% too small to 15% too large.", "The ground state's moments on protactinium are the spins alone, without the orbital moments that spin–orbit coupling brings. The real moments on protactinium, and their order, may be quite different, and in many such metals they vanish.", "DFT can miss strong correlation in the 5f bands of protactinium, so the real states at the Fermi level may be quite different.", "r²SCAN can give a metal moments that are too large, or that the real one lacks, and can choose the wrong order."], "structure": {"origin_choice": 2, "cell": {"a": 3.869, "c": 8.92}, "sites": [["Li", "2a", 0.75, 0.25, 0], ["Pa", "2c", 0.25, 0.25, 0.35], ["As", "2c", 0.25, 0.25, 0.8092], ["O", "2b", 0.75, 0.25, 0.5]], "relaxed_in": "r²SCAN", "starting_structure": "a calculated one from the Alexandria database"}, "values": {"mean_charges_e": {"Li": 0.85, "Pa": 2.3, "As": -1.83, "O": -1.32}, "mean_basin_volumes_Å3": {"Li": 3.5, "Pa": 18.9, "As": 33.3, "O": 11.1}}, "ground_state": {"method": "r²SCAN", "program": "our DFT code", "energy_above_hull_meV_per_atom": 0, "magnetic_order": "ferromagnetic"}, "notes_on_the_results": {"notes": ["The remaining notes are on the crystal's structure and ground state.", "Spin–orbit coupling takes the ground state's density of states at the Fermi level from 0.30 to 0.39 per eV per atom."]}, "run_times": {"this_property": ["Our DFT code, r²SCAN single point with Bader charges (8 atoms, 648 k-points, spin-polarised): 85 s on 4 vCPUs (Intel Xeon)."]}}